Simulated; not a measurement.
{"formula": "Ni2RhIr", "space_group": "Pmm2", "property": "plasma frequency and Fermi velocity", "method": {"name": "r²SCAN", "program": "The DFT code and BoltzTraP2 26.3.1", "known_error": "In our tests on 28 metals, its plasma frequencies missed the measured ones by 13% in the median and were mostly too high, most of all in the magnets Fe and FeSn, at 1.7 and 2.6 times the measured."}, "notes": ["BoltzTraP2 interpolated the bands from 2275 irreducible k-points. The sums over the Fermi surface are at 300 K, without spin–orbit coupling. The plasma frequency is Drude's, unscreened. All electrons are taken to have one mean free path λ, which isn't calculated. Correlations that make electrons heavier are left out.", "These are the figures of the magnetic order that is given, and can change much with that order.", "The remaining notes are on the crystal's structure and ground state.", "r²SCAN can give a metal moments that are too large, or that the real one lacks, and can choose the wrong order."], "values": {"plasma_frequency_eV": 4.55, "rms_fermi_velocity_1e5_m_per_s": 2.97, "resistivity_times_mean_free_path_1e-16_ohm_m2": 7.85, "lowest_plasma_frequency_eV": 3.99, "highest_plasma_frequency_eV": 5.1, "resistivity_times_mean_free_path_along_best_axis_1e-16_ohm_m2": 6.32, "resistivity_times_mean_free_path_along_worst_axis_1e-16_ohm_m2": 9.51}, "structure": {"cell": {"a": 2.645, "b": 3.669, "c": 5.118}, "sites": [["Ni", "1a", 0, 0, 0], ["Ni", "1d", 0.5, 0.5, 0.2398], ["Rh", "1a", 0, 0, 0.4914], ["Ir", "1d", 0.5, 0.5, 0.7534]], "relaxed_in": "r²SCAN", "starting_structure": "a calculated one from the Alexandria database"}, "ground_state": {"method": "r²SCAN", "program": "dft", "energy_above_hull_meV_per_atom": 52, "magnetic_order": "antiferromagnetic"}, "notes_on_the_results": {"notes": ["The plasma frequency is 5.10 eV along a, 4.48 along c and 3.99 along b, with a root mean square of 4.55. On their own k-mesh, these sums have 1.11 states per eV and atom at the Fermi level.", "The resistivity times λ is 6.32 × 10⁻¹⁶ Ω m² along a, 8.40 along c and 9.51 along b, with a harmonic mean of 7.85."]}, "run_times": {"this_property": ["r²SCAN single point with band energies, 12 runs (8 atoms, 2,128 k-points, spin-polarised): from 55 s (bands at 140 k-points) to 2.1 min (bands at 455 k-points) on 16 vCPUs (Intel Xeon), summing to 18 min.", "BoltzTraP2, band interpolation and Boltzmann transport, 4 runs (8 atoms): from 8 s (28 bands, 140 irreducible k-points) to 40 s (30 bands, 2,275 irreducible k-points) on 4 vCPUs (Intel Xeon), summing to 72 s.", "Together these used 4.9 vCPU-hours."]}}